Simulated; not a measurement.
{"formula": "HfZrFeIr", "space_group": "F-43m", "property": "plasma frequency and Fermi velocity", "method": {"name": "r²SCAN", "program": "The DFT code and BoltzTraP2 26.3.1", "known_error": "In our tests on 28 metals, its plasma frequencies missed the measured ones by 13% in the median and were mostly too high, most of all in the magnets Fe and FeSn, at 1.7 and 2.6 times the measured."}, "notes": ["BoltzTraP2 interpolated the bands from 1661 irreducible k-points. The sums over the Fermi surface are at 300 K, without spin–orbit coupling. The plasma frequency is Drude's, unscreened. All electrons are taken to have one mean free path λ, which isn't calculated. Correlations that make electrons heavier are left out.", "These are the figures of the magnetic order that is given, and can change much with that order.", "The remaining notes are on the crystal's structure and ground state.", "r²SCAN puts the magnetic metals Cr, Fe and Co too low in energy beside many of their compounds, so one that has been made can seem unstable, most of all where that element is among its competing phases.", "r²SCAN can give a metal moments that are too large, or that the real one lacks, and can choose the wrong order."], "values": {"plasma_frequency_eV": 3.93, "rms_fermi_velocity_1e5_m_per_s": 5.05, "resistivity_times_mean_free_path_1e-16_ohm_m2": 16.8, "spin_polarisation_of_current_percent": 73}, "structure": {"cell": {"a": 6.476}, "sites": [["Hf", "4a", 0, 0, 0], ["Zr", "4b", 0.5, 0.5, 0.5], ["Fe", "4c", 0.25, 0.25, 0.25], ["Ir", "4d", 0.75, 0.75, 0.75]], "relaxed_in": "r²SCAN", "starting_structure": "a calculated one from the Alexandria database"}, "ground_state": {"method": "r²SCAN", "program": "dft", "energy_above_hull_meV_per_atom": 55, "magnetic_order": "ferromagnetic"}, "notes_on_the_results": {"notes": ["The mean plasma frequency is 3.65 eV for the majority spin and 1.45 eV for the minority spin, which add in squares. In these sums the two spins have 0.34 and 0.05 states per eV and atom, with root-mean-square velocities of 5.06 and 5.00 × 10⁵ m/s. With one relaxation time, the current's spin polarisation is 73%, in favour of the majority spin."]}, "run_times": {"this_property": ["r²SCAN single point with band energies, 3 runs (4 atoms, 3,456 k-points, spin-polarised): from 38 s (bands at 47 k-points) to 42 s (bands at 104 k-points) on 4 vCPUs (AMD EPYC), summing to 2.0 min.", "r²SCAN single point with band energies, 7 runs (4 atoms, 3,456 k-points, spin-polarised): from 18 s (bands at 320 k-points) to 41 s (bands at 830 k-points) on 16 vCPUs, summing to 2.9 min.", "BoltzTraP2, band interpolation and Boltzmann transport, 5 runs (4 atoms, 7 bands): from 10 s (104 irreducible k-points) to 55 s (1,661 irreducible k-points) on 4 vCPUs (AMD EPYC), summing to 1.8 min.", "Together these used 61 vCPU-minutes."]}}